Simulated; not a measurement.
{"formula": "SmVO3", "space_group": "Pnma", "property": "electronic permittivity and Born charges", "method": {"name": "HSE06 perturbation theory, with the ions held, on the structure from r²SCAN+U (U = 1 eV on V), in its magnetic order", "program": "our DFT code", "known_error": "In our tests of HSE06 on 15 magnetic insulators, beside four in which it gave no value or didn't finish, the electronic permittivity was typically 6% from the measured one, and no crystal's mean error was much over 10%, except in two compounds of Eu, whose values were 20 and 51% too high, but no tested crystal had 4f in the core."}, "notes": ["The indices and the reflectance, at normal incidence, hold well below the gap and above the vibrations, and the polarisability is by Clausius and Mossotti's relation. A single permittivity is a mean over directions, and the single index and the reflectance follow from the mean electronic permittivity. The principal indices are listed lowest first, and the birefringence is their spread.", "Tensors have x along a and y in the plane of a and b, and a Born tensor is that of the atom at its site's listed position, with a row for each direction of the field. An element's sites are numbered in the structure's order.", "The structure's stability wasn't tested in HSE06.", "The remaining notes are on the crystal's structure and ground state.", "Sm is calculated as trivalent, with its 4f electrons held in the core, so their moment and levels are left out. Its PAW file is pslibrary's, regenerated with an added f projector that was set by agreement with VASP.", "Sm's empty 4f level may really lie below the conduction band, and narrow the gap.", "In our tests on oxides, the gap in r²SCAN with a U missed measured ones by 0.5 eV on average, and was about as often too wide as too narrow.", "r²SCAN+U can choose the wrong magnetic order, or give one to a crystal that really has none."], "caution": "Some of these results are doubtful; see the notes after them.", "values": {"electronic_permittivity": 4.79, "refractive_index": 2.19, "principal_refractive_indices": [2.165, 2.186, 2.217], "birefringence": 0.052, "reflectance_below_the_gap": 0.139, "electronic_polarisability_Å3_per_formula_unit": 7.75, "electronic_permittivity_tensor": [[4.91, 0, 0], [0, 4.78, 0], [0, 0, 4.69]], "born_charges_e": [{"site": "Sm", "mean": 4.06, "tensor": [[4.16, 0, 0.25], [0, 3.87, 0], [0.11, 0, 4.15]]}, {"site": "V", "mean": 3.65, "tensor": [[3.85, 0.11, 0.42], [0.11, 3.88, -0.26], [0.58, 0.02, 3.22]]}, {"site": "O1", "mean": -2.61, "tensor": [[-2.02, 0, -0.22], [0, -3.55, 0], [-0.2, 0, -2.25]]}, {"site": "O2", "mean": -2.55, "tensor": [[-3.0, 0.24, 0.57], [0.24, -2.1, -0.04], [0.66, -0.15, -2.56]]}]}, "structure": {"cell": {"a": 5.644, "b": 7.635, "c": 5.398}, "sites": [["Sm", "4c", 0.0628, 0.25, 0.4809], ["V", "4a", 0, 0, 0], ["O", "4c", 0.4714, 0.25, 0.5988], ["O", "8d", 0.2077, 0.5513, 0.693]], "relaxed_in": "r²SCAN+U (U = 1 eV on V)", "starting_structure": "a calculated one from the Materials Project"}, "ground_state": {"method": "r²SCAN+U", "program": "our DFT code", "energy_above_hull_meV_per_atom": 0, "magnetic_order_without_4f_moments": "antiferromagnetic"}, "notes_on_the_results": {"notes": ["Where the gap without exact exchange is narrow or closed, as it is here, HSE06's electronic permittivity can be far off."]}, "run_times": {"this_property": ["Our DFT code, HSE06 single point (20 atoms, 36 k-points, spin-polarised): 7.0 min on 16 vCPUs (AMD EPYC).", "Our DFT code, HSE06 DFPT permittivity and Born charges with their ground state (20 atoms, 36 k-points, spin-polarised): 14 min on 32 vCPUs (AMD EPYC).", "Together these used 9.2 vCPU-hours."]}}